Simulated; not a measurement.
{"formula": "Cs3Cr2I9", "space_group": "R-3c", "property": "magnetic ordering temperature, exchange couplings and magnons", "method": {"name": "r²SCAN+U+rVV10 (U = 1 eV on Cr) fit to collinear orders' energies, with a classical Monte Carlo", "program": "The DFT code and UppASD 6.0.2", "known_error": "On oxides and fluorides with a U it was mostly too low, and came within a quarter of the measured ordering temperature for 7 of 9 in our first test but only 1 of 11 in a second, where it gave 0.1 to 2 times the measured one, and it was far too high for a ferromagnetic iodide."}, "notes": ["The couplings are from the energies of collinear orders, with the relaxed crystal held. 9 runs were made, in cells of up to 56 atoms. The k-meshes have 6 to 27 points.", "The Curie–Weiss temperature is much rougher than an ordering temperature, and can have the wrong sign where couplings compete.", "With the same couplings, quantum spins S would have mean-field and Curie–Weiss temperatures (S + 1)/S times as large as these classical ones.", "With a U the couplings and magnons may still be too strong. Classical spins order too low, which can hide that in the temperature.", "The values leave out spin–orbit coupling.", "The remaining notes are on the crystal's structure and ground state.", "A real form can lie above another if it is made at high pressure or temperature. DFT can also misrank two forms, as r²SCAN puts rutile above anatase, and hcp Co above bcc.", "In our tests on five chlorides and bromides, the gap in r²SCAN with a U was up to 1.5 eV too narrow.", "With spin–orbit coupling a gap in r²SCAN+U+rVV10 is usually too narrow, so it needn't be nearer the real one than the gap without.", "r²SCAN+U+rVV10 can choose the wrong magnetic order, or give one to a crystal that really has none."], "caution": "Some of these results are doubtful; see the notes after them.", "values": {"neel_temperature_K": null}, "structure": {"cell": {"a": 13.792, "c": 20.461}, "sites": [["Cs", "18e", 0.3392, 0, 0.25], ["Cr", "12c", 0, 0, 0.1628], ["I", "18e", 0.8428, 0, 0.25], ["I", "36f", -0.0017, 0.1649, 0.0921]], "relaxed_in": "r²SCAN+U+rVV10 (U = 1 eV on Cr)", "starting_structure": "a measured one from the Crystallography Open Database"}, "ground_state": {"method": "r²SCAN+U+rVV10", "program": "dft", "energy_above_hull_meV_per_atom": 16, "magnetic_order": "antiferromagnetic"}, "notes_on_the_results": {"notes": ["The fit is too poor for any of the figures below to be given as a value. Such a misfit comes from couplings of more than two spins, from orbitals that are filled differently in different orders, or from longer couplings than could be fitted.", "They are fitted to E = −Σ J e·e over pairs of unit vectors, so a positive J favours parallel spins. There are 3 couplings, out to 8.0 Å, which take in those of longer bonds. Of the couplings, 1 is too small to tell from none, and taken as none. The fit misses the energies by 0.58 meV per spin, where those energies span 7.8 meV per spin. The spins are Cr 3.0 μB, by the orders' net moments.", "The chief couplings in meV, each with the first atom's number of such neighbours and how their spins lie: Cr–Cr +6.07 (1 at 3.57 Å, parallel), −0.66 (3 at 7.96 Å, opposed).", "All of one atom's couplings add up to: Cr +8.05 meV. In such a sum each counts as positive where it favours this order. In the model, parallel spins lie 2.0 meV per spin above this order, with the structure held.", "In the model this order is stable against every small turn, so no spiral, canting or other order lies lower.", "In a classical Monte Carlo (UppASD) it orders at 10 K, against 31 K in mean field. The Curie–Weiss temperature is +16 K for these classical spins.", "Magnons, by UppASD's linear spin-wave theory without anisotropy: their band is 9.4 meV wide, and long waves travel at 1.1 km/s in the fastest direction and 0.59 in the slowest.", "The remaining notes are on the crystal's structure and ground state.", "Its volume ends 6% smaller than in the measured structure from which it began, which is beyond the usual error.", "The crystal lies 16 meV per atom above another structure of this formula, a measured one (COD 1530275) in space group P6_3/mmc.", "The ground state's band edges weren't searched for again with spin–orbit coupling, so its gap with that may be too wide."]}, "run_times": {"this_property": ["r²SCAN+U+rVV10 single point, 9 runs (spin-polarised): from 33 s to 80 s (both of those: 28 atoms, 3×3×3 k-mesh) on 16 vCPUs (Intel Xeon), summing to 7.4 min.", "UppASD, classical Heisenberg Monte Carlo temperature scan with the model's ground state and spin waves (4 spins and 8 couplings per cell, supercells of some thousands of spins): 26 s on 16 vCPUs (AMD EPYC).", "Together these used 2.1 vCPU-hours."]}}